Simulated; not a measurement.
{"formula": "Ti3Al2O", "space_group": "P4_132", "property": "electric field gradients and quadrupole couplings", "method": {"name": "r²SCAN", "program": "dft", "known_error": "In our tests on 74 crystals, 83 quadrupole couplings of various elements lay typically 10% from the measured ones, and within 25% four times in five, though small ones can be far off."}, "notes": ["The gradients are for atoms at rest. Vzz is the tensor's principal value of largest size. A coupling is the size of eQVzz/h, for the isotope's tabulated quadrupole moment Q (Stone, IAEA, INDC(NDS)-0833, 2021)."], "caution": "Some of these results are doubtful; see the notes after them.", "values": {"sites": {"Ti": {"Vzz_1e21_V_per_m2": -3.92, "asymmetry": 0.86, "isotope": "49Ti", "quadrupole_coupling_size_MHz": 23.4, "highest_NQR_line_MHz": 4.62}, "Al": {"Vzz_1e21_V_per_m2": -1.31, "asymmetry": 0.0, "Vzz_axis": "along ⟨111⟩", "isotope": "27Al", "quadrupole_coupling_size_MHz": 4.66, "highest_NQR_line_MHz": 1.4}, "O": {"Vzz_1e21_V_per_m2": 0.61, "asymmetry": 0.0, "isotope": "17O", "quadrupole_coupling_size_MHz": 0.381, "highest_NQR_line_MHz": 0.114}}}, "structure": {"cell": {"a": 6.885}, "sites": [["Ti", "12d", 0.125, 0.2073, 0.4573], ["Al", "8c", 0.0719, 0.0719, 0.0719], ["O", "4a", 0.375, 0.375, 0.375]], "relaxed_in": "r²SCAN", "starting_structure": "a calculated one from the Alexandria database"}, "ground_state": {"method": "r²SCAN", "program": "dft", "energy_above_hull_meV_per_atom": 0, "magnetic_order": "none"}, "notes_on_the_results": {"notes": ["Among the atoms of Al, Vzz lies along 4 different directions.", "By Löwdin's projections, Al's p orbital along the axis of Vzz holds 0.98 electrons, and the two across it 0.83 each on average. These counts move charge from anions to cations, so they compare only between sites with like neighbours, and to about 0.03 electron. In our tests an imbalance of under 0.2 electron followed the gradient poorly.", "At Ti and O, a coarser mesh of k-points may change the gradient by up to a quarter, or by 0.04 × 10²¹ V/m² where it is small.", "Where the asymmetry is near 1, Vzz's sign and axis say little."]}, "run_times": {"this_property": ["r²SCAN single point with electric field gradients (24 atoms, 686 k-points): 15 s on 16 vCPUs (AMD EPYC).", "r²SCAN single point with electric field gradients (24 atoms, 7×7×7 k-mesh): 29 s on 4 vCPUs (AMD EPYC).", "r²SCAN single point (24 atoms, 7×7×7 k-mesh): 38 s on 4 vCPUs (AMD EPYC).", "Together these used 8.5 vCPU-minutes."]}}